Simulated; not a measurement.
{"formula": "RbSr2SbCl8", "space_group": "P2/m", "property": "Bader charges", "method": {"name": "r²SCAN+rVV10, with Bader's analysis of the density", "program": "our DFT code", "known_error": "In our tests on over 100 crystals, our DFT code's and VASP's mean charges of an element differed by 0.01 e in the median, and by about 0.3 e at most, in perchlorates, where our DFT code's match a calculation with all the electrons."}, "notes": ["Sites are numbered by element in the order of the structure's list, and are given only where an element's atoms differ by 0.05 e or more.", "A Bader charge is not an oxidation state: in a salt it's usually smaller, and in an alloy it also counts how the atoms share the space.", "Our own script averages the atoms' charges, and gives any maximum of the density on a bond between two like atoms of a non-metal or metalloid to those atoms.", "The values leave out spin–orbit coupling.", "The remaining notes are on the crystal's structure and ground state.", "The gap of a halide in r²SCAN+rVV10 is typically 25 to 35% too narrow, by our tests.", "With spin–orbit coupling a gap in r²SCAN+rVV10 is usually too narrow, so it needn't be nearer the real one than the gap without."], "structure": {"cell": {"a": 6.597, "b": 9.038, "c": 6.381, "beta": 89.57}, "sites": [["Rb", "1a", 0, 0, 0], ["Sr", "2l", 0.5, 0.2496, 0.5], ["Sb", "1b", 0, 0.5, 0], ["Cl", "2m", 0.2547, 0, 0.5923], ["Cl", "2n", 0.2384, 0.5, 0.6502], ["Cl", "4o", 0.2474, 0.2907, 0.1336]], "relaxed_in": "r²SCAN+rVV10", "starting_structure": "a calculated one from the Alexandria database"}, "values": {"mean_charges_e": {"Rb": 0.86, "Sr": 1.64, "Sb": 1.74, "Cl": -0.74}, "charges_of_unlike_sites_e": {"Cl1": -0.82, "Cl2": -0.72, "Cl3": -0.7}, "mean_basin_volumes_Å3": {"Rb": 27.1, "Sr": 19.7, "Sb": 18.7, "Cl": 35.4}}, "ground_state": {"method": "r²SCAN+rVV10", "program": "our DFT code", "energy_above_hull_meV_per_atom": 102, "magnetic_order": "none"}, "notes_on_the_results": {"notes": ["The basins leave out 3% of the cell, where the density is under 0.001 electrons per bohr³."]}, "run_times": {"this_property": ["Our DFT code, r²SCAN+rVV10 single point with Bader charges (12 atoms, 96 k-points): 6 s on 16 vCPUs (AMD EPYC)."]}}